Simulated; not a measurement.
{"property": "hyperfine couplings of a paramagnetic defect, as ESR and ENDOR would see them", "host": "wurtzite AlN", "formula": "AlN", "defect": "Al on a site of N", "symbol": "Al_N", "charge": 0, "spin_S": "1", "method": "Every coupling is calculated by DFT, and not measured, in the plane-wave PAW program VASP 6.6.1 (a patched build), with the tensors as in Szász, Hornos, Marsman and Gali (Phys. Rev. B 88, 075202). Each is under its method's name: the screened hybrid HSE06; DD-PBE0, an unscreened hybrid with a share of 1/ε∞ = 0.236 of exact exchange (with ε∞ from r²SCAN in our DFT code); the meta-GGA r²SCAN; or the GGA PBEsol. With less exact exchange a trapped carrier tends to spread further. The cell has 160 sites, on r²SCAN's lattice from our DFT code, with the Γ point alone, a cutoff of 400 eV and the PAW files Al_GW and N. The starting structure and the spin came from an earlier search over sites, shapes and spins, in r²SCAN and HSE06 in our DFT code. HSE06 relaxed it at that spin, aiming at forces under 0.05 eV/Å. Each method was then made self-consistent at that one structure and spin, from HSE06's orbitals. To show the one k-point's error, which is probably smaller in the hybrids, PBEsol was also run on a 2×2×2 Monkhorst–Pack mesh. The contact term includes VASP's perturbative term for the core's polarisation at N, which VASP finds with a GGA's potential in every method. It leaves out the frozen core's polarisation at Al. The calculation is scalar-relativistic, with no spin–orbit coupling, and so has no g shift and no orbital term. It has no vibrations either. Nuclear spins, moments and abundances are from EasySpin's table, after Stone (IAEA INDC(NDS)-0658 and 0650).", "lab_check": "For nuclei other than transition-metal guests' own, the method passed its check against 73 measured couplings of 45 centres: HSE06's median error in a coupling's size was 7%, with 65 within 30%. DD-PBE0's was 7%, r²SCAN's 10% and PBEsol's 19%. HSE06's median error in 16 measured quadrupole couplings' sizes was 8%, and 58 of 71 centres had the point group of their source's model. Signs weren't checked, and many of the measured values were read from abstracts or from others' tables. Another 8 measured centres have no finished calculation.", "known_error": "In tests in HSE06 on a few centres, the largest coupling of the atom with the most spin changed by up to 7% in a cell twice as large (5 centres, in SiC, AlN, Si₃N₄ and HfO₂), by up to 3% with a higher cutoff and finer grids (9 centres), and by under 1% when relaxed further (10). In the first two of those tests, weaker couplings changed by up to 11% and 6%. All of those were at the Γ point. For five more centres in smaller cells of InGaZnO₄, In₂O₃ and ZnO, three of them at a mean-value point, the higher cutoff and finer grids changed none by over 4%. In narrower gaps the spin reaches further, and the errors are larger: for Se⁺ in Si, in PBEsol, 512 sites on a mesh changed the nearest Si's coupling by about 20%, and a weaker one by over a factor of two. Each PAW file was tested on a few small radicals or free ions, against all-electron X2C in PySCF in the same functional, with the coupling's operator by our own code. Each isotope below has VASP's error in a for the worst test with s-like spin, and for the worst with pure p or d spin, whose a comes from polarisation alone, where there was such a test. Those errors are percentages of the all-electron HSE06 value, and a positive one lies on the side away from zero. With p or d spin, much of r²SCAN's and PBEsol's difference from HSE06 in a is this error in the core's treatment, so b and the atoms' spins compare the functionals more fairly. The field gradients weren't tested in that way. Quadrupole couplings of B, Zn, Ga, Ge and In may be somewhat off. Searching 47 defects again, with three times the random moves, found a state that was over 0.1 eV lower at 5 of their 154 stable charges (3%), all in oxides.", "definitions": "Couplings are for H = S·A·I, with the state's whole spin S, and include the sign of the isotope's magnetic moment. The isotropic part a is the contact term. The axial part b is half of the dipolar principal value of largest size, so an axial tensor has a + 2b along its axis and a − b across it. At g = 2, 28.0 MHz splits a line by 1 mT. Vzz is the electric field gradient's principal value of largest size, and η is |Vxx − Vyy|/|Vzz|. In the methods other than HSE06, b and Vzz are from the principal values whose axes lie nearest to HSE06's. An atom's spin is the net spin, in electrons, of all the space that is nearer to it than to any other atom, so a vacancy's is shared among its neighbours. The parts by angular momentum are those within its PAW sphere, which misses much of a diffuse orbital and can take in some of a neighbour's. Places are in Å from the defect's middle. They and the axes are in the Cartesian frame of the primitive cell below. A small v is a vacancy.", "notes": ["The quadrupole coupling of Al may be somewhat too small, through its PAW file."], "structure_in_HSE06": {"in_words": "One Al lies on a 4-fold site of N, with 4 Al at 2.29 to 2.33 Å.", "atoms_as_element_x_y_z_spin": ["Al 0.00 0.00 0.00 0.76", "Al 0.01 0.00 -2.29 -0.01", "Al -1.81 1.06 1.00 0.22", "Al 1.82 1.06 0.99 0.22", "Al 0.00 -2.11 0.98 0.22"]}, "spin_on_all_atoms_by_element": {"HSE06": {"Al": 1.48, "N": 0.52}, "DD-PBE0": {"Al": 1.48, "N": 0.52}, "r²SCAN": {"Al": 1.47, "N": 0.53}, "PBEsol": {"Al": 1.44, "N": 0.56}, "PBEsol on the mesh": {"Al": 1.45, "N": 0.55}}, "isotopes": {"²⁷Al": {"I": "5/2", "γ/2π_MHz/T": 11.103, "Q_barn": 0.1466, "natural_abundance_percent": 100.0, "tests_on_radicals": {"with s-like spin": {"all_electron_a_in_HSE06_MHz": 640, "VASP's_error_percent": {"HSE06": -1, "r²SCAN": -5, "PBEsol": 0}}, "with pure p spin": {"all_electron_a_in_HSE06_MHz": -118, "VASP's_error_percent": {"HSE06": 4, "r²SCAN": 11, "PBEsol": -4}}, "VASP's_error_in_b_in_HSE06_percent": 0}}, "¹⁴N": {"I": "1", "γ/2π_MHz/T": 3.078, "Q_barn": 0.02044, "natural_abundance_percent": 99.632, "tests_on_radicals": {"with s-like spin": {"all_electron_a_in_HSE06_MHz": 127, "VASP's_error_percent": {"HSE06": 2, "r²SCAN": 13, "PBEsol": 5}}, "with pure p spin": {"all_electron_a_in_HSE06_MHz": 26.2, "VASP's_error_percent": {"HSE06": 6, "r²SCAN": 67, "PBEsol": 22}}, "VASP's_error_in_b_in_HSE06_percent": 3}}}, "about_the_shells": "No symmetry was imposed on the runs. The approximate point group has those of the crystal's operations that keep the nearby atoms within 0.07 Å (0.2 Å in a flexible network, if its bonds match), and the main spins and their couplings within 15%, in HSE06 or on a mesh if one was run. Spins and tensors are averaged over it, since the supercell and its k-point often have less symmetry than the defect. Where they split like nuclei by more than that, the group found is too low. A shell is the nuclei of one element that lie about as far from the defect's middle and whose principal values match within about 5% of the largest, by symmetry or by chance. Its values are their mean, and its place, neighbours and axis are those of one of them. Only the defect's own atoms, those with the most spin and the most strongly coupled are given, and none that lies nearly as close to the defect's image in the next cell. The values are for one frozen structure, whose spin can be gathered on fewer atoms than ESR finds. A real centre that hops or tunnels between like distortions shows their average, and one on another of the host's sites may differ.", "approximate_point_group": "C3v", "shells": [{"nucleus": "²⁷Al", "count": 1, "role": "the defect's own and the one with the most spin in HSE06", "place_Å": "0.00 0.00 0.00", "neighbours": "4 Al at 2.29 to 2.33 Å", "spin_on_each_atom": {"HSE06": 0.762, "DD-PBE0": 0.761, "r²SCAN": 0.767, "PBEsol": 0.725, "PBEsol on the mesh": 0.724}, "spin_in_its_sphere_in_HSE06": {"s": 0.005, "p": 0.324, "d": 0.015}, "axial_b_MHz": {"HSE06": -31.1, "DD-PBE0": -31.1, "r²SCAN": -31.3, "PBEsol": -29.0, "PBEsol on the mesh": -29.0}, "principal_values_in_HSE06_MHz": [-69.9, 23.5, 23.5], "axis_of_b_in_HSE06": "0.00 0.00 1.00", "quadrupole_coupling_eQVzz/h_MHz": {"HSE06": -26.9, "DD-PBE0": -26.8, "r²SCAN": -26.0, "PBEsol": -24.3, "PBEsol on the mesh": -24.7}, "η_in_HSE06": 0.0}, {"nucleus": "²⁷Al", "count": 3, "place_Å": "1.82 1.06 0.99", "from_the_nearest_atom_with_the_most_spin_Å": 2.32, "neighbours": "3 N at 1.86 to 1.87 Å and 1 Al at 2.32 Å", "spin_on_each_atom": {"HSE06": 0.221, "DD-PBE0": 0.221, "r²SCAN": 0.22, "PBEsol": 0.207, "PBEsol on the mesh": 0.208}, "spin_in_its_sphere_in_HSE06": {"s": 0.026, "p": 0.065, "d": 0.019}, "isotropic_a_MHz": {"HSE06": 114, "DD-PBE0": 114, "r²SCAN": 116, "PBEsol": 104, "PBEsol on the mesh": 106}, "axial_b_MHz": {"HSE06": 14.0, "DD-PBE0": 14.0, "r²SCAN": 13.9, "PBEsol": 12.9, "PBEsol on the mesh": 12.8}, "principal_values_in_HSE06_MHz": [142, 100, 100], "axis_of_b_in_HSE06": "0.80 0.46 0.38", "quadrupole_coupling_eQVzz/h_MHz": {"HSE06": 5.92, "DD-PBE0": 5.94, "r²SCAN": 5.22, "PBEsol": 5.55, "PBEsol on the mesh": 5.67}, "η_in_HSE06": 0.45}, {"nucleus": "²⁷Al", "count": 1, "place_Å": "0.01 0.00 -2.29", "from_the_nearest_atom_with_the_most_spin_Å": 2.29, "neighbours": "3 N at 1.90 Å and 1 Al at 2.29 Å", "spin_on_each_atom": {"HSE06": -0.009, "DD-PBE0": -0.008, "r²SCAN": -0.013, "PBEsol": -0.001, "PBEsol on the mesh": -0.002}, "spin_in_its_sphere_in_HSE06": {"s": -0.004, "p": -0.009, "d": 0.001}, "isotropic_a_MHz": {"HSE06": -19.3, "DD-PBE0": -19.2, "r²SCAN": -19.6, "PBEsol": -15.9, "PBEsol on the mesh": -16.1}, "axial_b_MHz": {"HSE06": -0.95, "DD-PBE0": -0.95, "r²SCAN": -1.14, "PBEsol": -0.59, "PBEsol on the mesh": -0.62}, "principal_values_in_HSE06_MHz": [-21.2, -18.3, -18.3], "axis_of_b_in_HSE06": "0.00 0.00 1.00", "quadrupole_coupling_eQVzz/h_MHz": {"HSE06": -0.16, "DD-PBE0": -0.13, "r²SCAN": -0.72, "PBEsol": 0.14, "PBEsol on the mesh": 0.1}}, {"nucleus": "¹⁴N", "count": 6, "place_Å": "-3.16 0.03 0.21", "from_the_nearest_atom_with_the_most_spin_Å": 3.17, "neighbours": "4 Al at 1.87 to 1.92 Å", "spin_on_each_atom": {"HSE06": 0.063, "DD-PBE0": 0.063, "r²SCAN": 0.064, "PBEsol": 0.065, "PBEsol on the mesh": 0.063}, "spin_in_its_sphere_in_HSE06": {"s": 0.006, "p": 0.038}, "isotropic_a_MHz": {"HSE06": 8.82, "DD-PBE0": 8.79, "r²SCAN": 9.79, "PBEsol": 8.03, "PBEsol on the mesh": 8.6}, "core's_part_of_a_in_HSE06_MHz": -1.35, "axial_b_MHz": {"HSE06": 1.56, "DD-PBE0": 1.56, "r²SCAN": 1.63, "PBEsol": 1.56, "PBEsol on the mesh": 1.47}, "principal_values_in_HSE06_MHz": [11.9, 7.29, 7.24], "axis_of_b_in_HSE06": "1.00 -0.03 0.02", "quadrupole_coupling_eQVzz/h_MHz": {"HSE06": 0.36, "DD-PBE0": 0.36, "r²SCAN": 0.36, "PBEsol": 0.33, "PBEsol on the mesh": 0.33}, "η_in_HSE06": 0.96}, {"nucleus": "²⁷Al", "count": 6, "place_Å": "3.15 3.64 0.78", "from_the_nearest_atom_with_the_most_spin_Å": 4.88, "neighbours": "4 N at 1.87 to 1.90 Å", "spin_on_each_atom": {"HSE06": 0.007, "DD-PBE0": 0.007, "r²SCAN": 0.008, "PBEsol": 0.008, "PBEsol on the mesh": 0.01}, "spin_in_its_sphere_in_HSE06": {"s": 0.002, "p": 0.003, "d": 0.002}, "isotropic_a_MHz": {"PBEsol": 8.18, "PBEsol on the mesh": 11.4}, "axial_b_MHz": {"HSE06": 0.8, "DD-PBE0": 0.8, "r²SCAN": 0.84, "PBEsol": 0.85, "PBEsol on the mesh": 0.84}, "principal_values_in_HSE06_MHz": [8.51, 6.18, 6.06], "axis_of_b_in_HSE06": "0.86 0.37 0.36", "quadrupole_coupling_eQVzz/h_MHz": {"HSE06": 2.71, "DD-PBE0": 2.71, "r²SCAN": 2.66, "PBEsol": 2.63, "PBEsol on the mesh": 2.61}, "η_in_HSE06": 0.76}, {"nucleus": "¹⁴N", "count": 3, "place_Å": "1.63 0.95 2.83", "from_the_nearest_atom_with_the_most_spin_Å": 3.4, "neighbours": "4 Al at 1.86 to 1.92 Å", "spin_on_each_atom": {"HSE06": 0.019, "DD-PBE0": 0.019, "r²SCAN": 0.019, "PBEsol": 0.022, "PBEsol on the mesh": 0.022}, "spin_in_its_sphere_in_HSE06": {"s": 0.001, "p": 0.012}, "isotropic_a_MHz": {"HSE06": 1.89, "DD-PBE0": 1.88, "r²SCAN": 1.88, "PBEsol": 1.86, "PBEsol on the mesh": 1.95}, "core's_part_of_a_in_HSE06_MHz": -0.43, "axial_b_MHz": {"HSE06": 0.55, "DD-PBE0": 0.55, "r²SCAN": 0.56, "PBEsol": 0.57, "PBEsol on the mesh": 0.56}, "principal_values_in_HSE06_MHz": [2.99, 1.38, 1.29], "axis_of_b_in_HSE06": "0.46 0.26 0.85", "quadrupole_coupling_eQVzz/h_MHz": {"HSE06": -0.51, "DD-PBE0": -0.51, "r²SCAN": -0.5, "PBEsol": -0.46, "PBEsol on the mesh": -0.47}, "η_in_HSE06": 0.74}, {"nucleus": "¹⁴N", "count": 3, "place_Å": "-1.63 0.95 -2.46", "from_the_nearest_atom_with_the_most_spin_Å": 3.1, "neighbours": "4 Al at 1.85 to 1.90 Å", "spin_on_each_atom": {"HSE06": 0.015, "DD-PBE0": 0.015, "r²SCAN": 0.016, "PBEsol": 0.018, "PBEsol on the mesh": 0.018}, "spin_in_its_sphere_in_HSE06": {"s": 0.001, "p": 0.009}, "isotropic_a_MHz": {"HSE06": 1.24, "DD-PBE0": 1.24, "r²SCAN": 1.36, "PBEsol": 1.14, "PBEsol on the mesh": 1.21}, "core's_part_of_a_in_HSE06_MHz": -0.31, "axial_b_MHz": {"HSE06": 0.4, "DD-PBE0": 0.4, "r²SCAN": 0.43, "PBEsol": 0.43, "PBEsol on the mesh": 0.42}, "principal_values_in_HSE06_MHz": [2.04, 0.9, 0.8], "axis_of_b_in_HSE06": "0.42 -0.24 0.87", "quadrupole_coupling_eQVzz/h_MHz": {"HSE06": -0.88, "DD-PBE0": -0.88, "r²SCAN": -0.85, "PBEsol": -0.8, "PBEsol on the mesh": -0.81}, "η_in_HSE06": 0.61}], "zero_field_splitting": {"about": "It's for H = D(Sz² − S(S+1)/3) + E(Sx² − Sy²), and has only the electrons' magnetic dipole interaction, in one spin-polarised determinant. That leaves out spin–orbit coupling, which matters beside heavier atoms, or where two spins share one atom or a diatomic. It isn't corrected for spin contamination, which can change it by tens of per cent. A D or an E under about 150 MHz can be wholly the supercell's, and where E is near D/3, D's sign means little. Unless symmetry makes it zero, a small E beside a large D is rough, and is given only as a bound. It missed its check against 8 measured centres in diamond, SiC and h-BN: HSE06's median error in D's size was 42%, with 6 too large, and PBEsol's was 23%.", "D_MHz": {"HSE06": 3629, "DD-PBE0": 3613, "r²SCAN": 3701, "PBEsol": 3247}, "size_of_E_MHz": {"HSE06": 0, "DD-PBE0": 0, "r²SCAN": 0, "PBEsol": 0}, "axis_in_HSE06": "0.00 0.00 1.00"}, "agreement_between_methods": {"about": "Each is against HSE06. The overlap is 1 − Σ|s − s′|/Σ(|s| + |s′|) over all atoms, and is 1 where their spins are the same. The counts and the mean are over the shells above that have a principal value of 5 MHz or more in HSE06, and the mean is of the changes' sizes, in the principal value whose axis lies nearest to that of HSE06's largest. DD-PBE0 has nearly HSE06's share of exact exchange in this host, so their agreement is little test.", "DD-PBE0": {"overlap_of_the_atoms'_spins": 1.0, "shells_with_the_same_sign_of_a": "5 of 5", "same_strongest_shell": true, "mean_change_in_the_largest_principal_value_percent": 0}, "r²SCAN": {"overlap_of_the_atoms'_spins": 0.99, "shells_with_the_same_sign_of_a": "4 of 5", "same_strongest_shell": true, "mean_change_in_the_largest_principal_value_percent": 10}, "PBEsol": {"overlap_of_the_atoms'_spins": 0.96, "shells_with_the_same_sign_of_a": "4 of 5", "same_strongest_shell": true, "mean_change_in_the_largest_principal_value_percent": 19}}, "host_crystal": {"space_group": "P6_3mc", "primitive_cell_Å": ["3.1071 0.0000 0.0000", "-1.5536 2.6908 0.0000", "0.0000 0.0000 4.9789"], "supercell_matrix": [[-4, 0, 0], [1, -2, 2], [2, 5, 0]], "nearest_image_Å": 12.4}, "run_times": ["a rough start in PBEsol or PBEsol+U, an HSE06 relaxation, and the couplings in HSE06 and then in the three other methods, and in PBEsol on a mesh, in VASP (160 atoms): 3,340 s on 16 vCPUs (AMD EPYC)."]}